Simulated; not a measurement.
{"subject": "Diffusion of one B adatom on bare TiN(100)", "series": ["Adatoms on bare TiN(100), in which the adatom changes", "B adatoms on bare faces of compounds and semiconductors, in which the substrate changes"], "substrate": "The cell has Ti₃₆N₃₆ and one adatom, in 8.96 × 8.96 Å at 90°, and is 21.9 Å high. The slab was cut from the bulk crystal, with 4 atomic layers. The lowest 2 are held at the bulk's places. Its lattice constants are r²SCAN+rVV10's. The clean slab was relaxed in each semilocal method, also from one random shake, which found nothing lower by over 0.02 eV.", "method": {"r²SCAN+rVV10": "Plane-wave PAW in the DFT code, with a cutoff of 510 eV (the middle of a smooth one), 4 × 4 k-points shifted off Γ, Gaussian smearing of 0.15 eV extrapolated to zero, and a dipole correction. Sites and saddles were run without spin, unless a test of each found a lower magnetic state. Each site and saddle is converged to 0.03 eV/Å on DFT's own forces, and each saddle's DFT curvature along its path is negative or nearly zero, unless a doubt says otherwise. Forces had an SCF tolerance of 1e-6 eV an atom, which is looser than the default. Each energy had the default, and the program's search for lower electronic states.", "rev-vdW-DF2": "Converged in the same way in the same cell, with a cutoff of 510 eV. Its points began at r²SCAN+rVV10's, and it had no search of its own for other sites or paths.", "RPBE": "Converged in the same way in the same cell, with a cutoff of 510 eV. Its points began at r²SCAN+rVV10's, and it had no search of its own for other sites or paths.", "search": "The learned potential PET-MAD-S v1.6.0, corrected to this case's 25 r²SCAN+rVV10 points, proposed the structures. From 6 unlike places it found 2 sites and traced 3 paths between sites. Exchange with the surface's atoms isn't covered. Every energy here is DFT's, but which sites a saddle joins, and the stability of each point in other directions, rest on that corrected potential.", "left_out": "The energies have no zero-point or thermal part, and no spin–orbit coupling. The cell is neutral, and the surface has no defects but those named."}, "known_errors": ["Against 87 measured barriers on flat faces, mostly of metals, r²SCAN+rVV10's median error is 26% (0.08 eV), more often too high than too low, which misses our mark of 20%. Between cases that share an adatom or a substrate and differ by over 0.1 eV, it has the right order in 169 of 186 pairs, with a mean error of 47% of the mean difference. The measurements have errors too, and those of different laboratories sometimes differ severalfold. Only 9 of them aren't on metals (Ge(001), Si(001), TiO2(110), graphene), and there the median error is 31% (0.09 eV), or 26% in PBEsol.", "Against 26 measured adsorption energies of metal atoms, nearly all on metals, r²SCAN+rVV10's median error is 26% (0.53 eV; always guessing the measured median gives 15%), and it binds too strongly in 21. That misses our mark of 10%.", "A harder search from other starts, begun on another potential, was made for 19 random cases of this sort (4 slower ones, on the less symmetric faces above all, had not ended, and may do worse). It changed 1 of 18 barriers by over 0.03 eV (+0.12 eV), and 3 more had a value in only one of the searches. Rearranged structures are only met by chance, and it met one over 0.1 eV below the usual search's lowest in 4 of those cases. In one its lowest site was 0.1 eV (3%) lower.", "Thicker or wider slabs of this sort weren't tried with an adatom."], "meanings": "An adsorption energy is from the clean slab and the free atom, and is negative where the atom binds. A barrier for hopping is the highest saddle on the lowest route that was found from the adatom's lowest site to a copy of it, less that site's energy. A structure counts as rearranged, and not as a site, if an atom of the slab has left its place, or if the adatom lies over 2 Å below where it would touch the slab from above (by covalent radii).", "doubts": ["Some of these results are doubtful; see the notes after them."], "energies_eV": {"barrier for hopping, in the easiest direction": {"r²SCAN+rVV10": 1.302, "rev-vdW-DF2": 1.116, "RPBE": 1.076}, "adsorption energy": {"r²SCAN+rVV10": -4.807, "rev-vdW-DF2": -4.634, "RPBE": -4.172}}, "agreement_between_methods": ["The barrier for hopping spans 0.226 eV among these 3 methods, or 19% of their mean size.", "The adsorption energy spans 0.635 eV among these 3 methods, or 14% of their mean size.", "They agree on the sign of each energy that more than one of them gives."], "rates_per_second": {"about": "At 25, 100, 250 and 400 °C, for crossing one copy of that saddle from the site that its barrier counts from, by transition-state theory with no tunnelling or recrossing. Every method takes r²SCAN+rVV10's prefactors, which treat the adatom alone, on a held slab, as a quantum harmonic oscillator. The prefactors haven't been checked against measurements, and an error of 0.1 eV in a barrier changes a rate 49-fold at 25 °C and 5.6-fold at 400 °C.", "hopping, in the easiest direction": {"prefactor": "8.1e12, 7.4e12, 6.8e12, 6.6e12 (from vibrations of 8.0, 8.0 and 27.7 THz at the site, and 15.5 and 18.7 THz across the saddle)", "r²SCAN+rVV10": "7.9e-10, 1.9e-5, 2.0e0, 1.2e3", "rev-vdW-DF2": "1.1e-6, 6.3e-3, 1.2e2, 2.9e4", "RPBE": "5.2e-6, 2.2e-2, 2.9e2, 5.8e4", "fastest_over_slowest": "6.6e3, 1.1e3, 1.5e2, 49"}}, "routes_in_r²SCAN+rVV10": {"barrier for hopping, in the easiest direction": "Routes of this height span the whole plane. On the corrected potential one of them has 3 moves, of 0.8, 2.0 and 0.8 Å, and advances by (3.0, 0.0) Å."}, "sites_and_saddles_in_r²SCAN+rVV10": {"lowest site": {"nearest_neighbours_A": "1 N at 1.39, 4 Ti at 2.52", "height_over_the_clean_slab's_outermost_atom_A": 1.21, "most_displaced_atom_of_the_slab": "N, by 0.18 Å", "adatom's_Bader_charge_e": 0.31, "adatom's_Hirshfeld_moment_muB": 0.0, "change_in_the_work_function_eV": 1.02, "atoms_around_the_adatom_A": "B 0.00 0.00 0.00; N 0.00 0.00 -1.39; Ti 1.53 -1.53 -1.28; Ti -1.53 -1.53 -1.28; Ti 1.53 1.53 -1.28; Ti -1.53 1.53 -1.28; N 0.00 -3.01 -1.25; N 3.01 0.00 -1.25; N -3.01 0.00 -1.25; N 0.00 3.01 -1.25; Ti 0.00 0.00 -3.32; N 1.50 -1.50 -3.34; N 1.50 1.50 -3.34; N -1.50 1.50 -3.34; N -1.50 -1.50 -3.34"}, "saddle of the hop": {"energy_over_the_lowest_site_eV": 1.302, "nearest_neighbours_A": "1 N at 1.64, 1 N at 1.69, 2 Ti at 2.08", "height_over_the_clean_slab's_outermost_atom_A": 1.05, "most_displaced_atom_of_the_slab": "Ti, by 0.23 Å", "adatom's_Bader_charge_e": 0.41, "adatom's_Hirshfeld_moment_muB": 0.0, "change_in_the_work_function_eV": 0.85, "adatom's_rough_share_of_the_motion_along_the_path": 0.91, "atoms_around_the_adatom_A": "B 0.00 0.00 0.00; N 0.00 -1.31 -0.98; N 0.00 1.38 -0.98; Ti -1.72 0.04 -1.17; Ti 1.72 0.04 -1.17; Ti 0.00 -1.43 -3.16; Ti 0.00 1.50 -3.16; Ti -1.50 -2.97 -1.18; Ti 1.50 -2.97 -1.18; N -3.03 -1.48 -1.07; N 3.03 -1.48 -1.07; N -1.51 0.04 -3.21; N 1.51 0.04 -3.21; N -3.03 1.56 -1.07; N 3.03 1.56 -1.07; Ti -1.49 3.04 -1.18; Ti 1.49 3.04 -1.18"}, "other site 1": {"energy_over_the_lowest_site_eV": 0.746, "nearest_neighbours_A": "1 N at 1.32, 1 Ti at 2.28", "height_over_the_clean_slab's_outermost_atom_A": 1.57, "most_displaced_atom_of_the_slab": "N, by 0.80 Å", "adatom's_Bader_charge_e": 0.68, "adatom's_Hirshfeld_moment_muB": 0.0, "change_in_the_work_function_eV": 0.77, "atoms_around_the_adatom_A": "B 0.00 0.00 0.00; N 0.72 0.72 -0.83; Ti -1.13 -1.13 -1.63; Ti -1.05 2.04 -1.67; Ti 2.04 -1.05 -1.67; N -2.50 0.48 -1.59; N 0.48 -2.50 -1.59; Ti 2.05 2.05 -1.70; N 0.49 3.49 -1.58; N 3.49 0.49 -1.58; N -2.52 -2.52 -1.57; Ti 0.49 0.49 -3.85; N -1.00 -1.00 -3.70"}}, "clean_surface": {"work_function_eV": {"r²SCAN+rVV10": 2.79, "rev-vdW-DF2": 3.18, "RPBE": 2.71}, "top_layer's_d_band_centre_from_the_Fermi_level_eV": {"r²SCAN+rVV10": {"Ti": 0.83}}}, "free_atom": {"moment_muB": {"r²SCAN+rVV10": 1.0, "rev-vdW-DF2": 1.0, "RPBE": 1.0}}, "notes_on_the_results": {"doubts": ["For the clean slab, the program warned in r²SCAN+rVV10 that it couldn't rule out a lower magnetic state."]}, "run_times": ["r²SCAN+rVV10 relaxation of a clean slab (72 atoms): 568 s on 16 vCPUs (AMD EPYC).", "search for sites and paths on the learned potential PET-MAD-S v1.6.0 (73 atoms): 75 s on 8 vCPUs (Intel Xeon).", "r²SCAN+rVV10 single points that steer the search in the DFT code (73 atoms): 486 s on 16 vCPUs (Intel Xeon).", "search for sites and paths on the learned potential PET-MAD-S v1.6.0, corrected to the DFT points so far, 4 runs (73 atoms): 165 to 380 s each on 8 vCPUs (AMD EPYC).", "r²SCAN+rVV10 points that settle a minimum, and its search for lower states, in the DFT code, 3 runs (73 atoms): 556 to 1,060 s each on 16 vCPUs (Intel Xeon, Intel Xeon 6975P-C).", "r²SCAN+rVV10 points that settle a saddle, and its search for lower states, in the DFT code (73 atoms): 883 s on 16 vCPUs (AMD EPYC).", "r²SCAN+rVV10 single point of a clean slab, with the search for lower states, in the DFT code (72 atoms): 603 s on 16 vCPUs (AMD EPYC).", "r²SCAN+rVV10 states of a free atom in the DFT code (1 atoms): 610 s on 8 vCPUs (Intel Xeon).", "r²SCAN+rVV10 single points for the adatom's vibrations in the DFT code, 2 runs (73 atoms): 373 to 417 s each on 16 vCPUs (Intel Xeon, Intel Xeon 6975P-C).", "rev-vdW-DF2 relaxation of a clean slab, 2 runs (72 atoms): 22 to 269 s each on 16 vCPUs (AMD EPYC).", "rev-vdW-DF2 single point of a clean slab, with the search for lower states, in the DFT code (72 atoms): 230 s on 16 vCPUs (AMD EPYC).", "rev-vdW-DF2 states of a free atom in the DFT code (1 atoms): 154 s on 8 vCPUs (AMD EPYC 9755).", "rev-vdW-DF2 points that settle a minimum, and its search for lower states, in the DFT code (73 atoms): 278 s on 16 vCPUs (AMD EPYC).", "rev-vdW-DF2 points that settle a saddle, and its search for lower states, in the DFT code (73 atoms): 784 s on 16 vCPUs (Intel Xeon).", "RPBE relaxation of a clean slab, 2 runs (72 atoms): 26 to 219 s each on 16 vCPUs (AMD EPYC).", "RPBE single point of a clean slab, with the search for lower states, in the DFT code (72 atoms): 207 s on 16 vCPUs (AMD EPYC).", "RPBE states of a free atom in the DFT code (1 atoms): 128 s on 8 vCPUs (AMD EPYC 9755).", "RPBE points that settle a minimum, and its search for lower states, in the DFT code (73 atoms): 414 s on 16 vCPUs (Intel Xeon).", "RPBE points that settle a saddle, and its search for lower states, in the DFT code (73 atoms): 395 s on 16 vCPUs (AMD EPYC)."]}